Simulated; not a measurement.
{"material": "amorphous Co₈₇Zr₇B₆", "nominal_atomic_percent": {"B": 6.0, "Co": 87.0, "Zr": 7.0}, "how_its_cells_were_made": "The learned potential PET-OMat-S 1.0 cooled 4 melts of about 100 atoms (starting temperature 2500 to 2800 K) at 69 to 77 K/ps, with its pressure corrected to DFT's, to 45% of their starting temperature, and then to 300 K in a few ps. VASP, in r²SCAN at one k-point, with collinear spin from a ferromagnetic start, then relaxed each glass's atoms and volume at 0 K. So fast a quench leaves more disorder than a real glass has, and the composition may really crystallise or unmix.", "cell": "Number 3 of 4. One cell's values scatter about the glass's.", "atoms_in_the_cell": {"B": 6, "Co": 86, "Zr": 7}, "structure": {"method": "A learned potential's quench, relaxed in r²SCAN by VASP.", "cubic_cell_side_angstrom": 10.393, "positions_angstrom": {"B": [[9.23, 0.32, 5.2], [1.91, 3.58, 0.23], [8.56, 10.1, 7.49], [2.2, 1.82, 6.05], [3.59, 0.32, 0.56], [1.35, 8.98, 8.12]], "Co": [[0.22, 3.96, 4.2], [0.36, 5.69, 6.17], [1.55, 3.75, 6.25], [3.86, 4.18, 10.01], [5.16, 7.25, 7.4], [5.92, 7.48, 1.36], [0.1, 6.6, 1.78], [8.2, 9.77, 9.58], [2.35, 2.74, 4.07], [6.56, 7.73, 5.55], [2.31, 4.52, 8.42], [2.67, 5.99, 6.63], [3.4, 6.83, 9.11], [0.12, 10.3, 6.93], [4.07, 6.24, 0.95], [8.89, 8.64, 5.78], [7.84, 3.24, 8.19], [4.68, 5.31, 3.38], [8.19, 2.87, 0.15], [4.59, 1.21, 9.03], [4.69, 2.06, 0.9], [0.31, 1.81, 5.43], [4.59, 4.9, 7.55], [6.39, 8.89, 3.51], [1.7, 5.59, 0.18], [0.25, 2.33, 0.38], [4.31, 6.69, 5.26], [4.63, 9.11, 5.19], [2.47, 2.06, 1.66], [6.62, 3.62, 3.9], [0.25, 9.41, 4.44], [2.15, 10.08, 5.48], [6.82, 0.7, 8.11], [8.36, 10.15, 3.38], [2.4, 7.9, 4.58], [5.62, 5.98, 9.53], [5.87, 0.78, 4.03], [1.15, 6.78, 8.32], [8.86, 3.07, 2.48], [3.26, 4.21, 1.94], [4.86, 10.15, 7.19], [0.33, 6.81, 4.16], [8.07, 6.65, 1.32], [8.96, 0.73, 1.01], [7.03, 1.61, 2.23], [4.61, 2.65, 3.26], [9.13, 1.43, 8.97], [3.51, 2.7, 7.52], [1.39, 7.99, 10.37], [8.69, 1.6, 6.72], [1.55, 10.35, 0.95], [8.15, 1.89, 4.41], [0.45, 0.02, 9.42], [3.07, 8.38, 7.12], [6.76, 6.44, 3.44], [9.72, 8.74, 0.8], [6.68, 1.14, 10.37], [5.81, 3.31, 9.14], [1.11, 8.63, 2.46], [5.38, 10.19, 1.69], [9.04, 6.51, 7.54], [9.71, 8.51, 8.37], [8.89, 5.32, 3.15], [2.23, 5.2, 4.29], [9.49, 4.68, 0.88], [6.96, 5.47, 7.54], [0.87, 2.04, 7.83], [7.48, 9.24, 1.35], [7.18, 8.62, 7.58], [3.99, 1.28, 5.4], [7.58, 7.46, 9.59], [3.99, 3.99, 5.34], [6.16, 5.28, 5.42], [2.59, 0.45, 7.58], [2.39, 1.8, 9.68], [2.87, 9.56, 9.39], [8.44, 6.45, 5.17], [9.79, 6.63, 9.92], [7.1, 10.27, 5.74], [8.86, 7.91, 3.19], [7.84, 5.11, 9.66], [0.77, 7.99, 6.32], [0.95, 4.11, 2.09], [3.41, 8.54, 1.08], [2.32, 6.56, 2.45], [4.36, 7.73, 3.1]], "Zr": [[8.74, 4.03, 5.83], [3.3, 10.36, 3.15], [10.23, 4.22, 8.75], [6.28, 4.38, 1.36], [5.38, 9.01, 9.63], [0.27, 1.24, 2.97], [6.02, 2.51, 6.39]]}}, "density": {"method": "The volume that VASP's r²SCAN gave after the learned potential's quench.", "known_error": "Against 31 measured amorphous metals it was 3% high on average, and its root-mean-square error in a change was 9%.", "g_per_cm3": 8.54}}